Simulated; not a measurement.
{"formula": "Zn4MnO5", "space_group": "Cm", "property": "altermagnetism and spin splitting", "method": {"name": "r²SCAN+U (U = 1.7 eV on Mn)", "program": "dft", "known_error": "Its classing of a given order agreed with a second analysis for all 137 antiferromagnets in our tests, so it is as sure as the calculated order and structure."}, "notes": ["The remaining notes are on the crystal's structure and ground state.", "In our tests on oxides of divalent Mn or Ni, the gap in r²SCAN with a U was mostly too narrow, by up to 1.8 eV.", "r²SCAN+U can choose the wrong magnetic order, or give one to a crystal that really has none."], "values": {"is_altermagnet": false, "largest_spin_moment_within_a_sphere_μB": 4.0}, "structure": {"cell": {"a": 11.95, "b": 3.251, "c": 12.494, "beta": 93.35}, "sites": [["Zn", "2a", 0, 0, 0], ["Zn", "2a", 0.0651, 0, 0.3638], ["Zn", "2a", 0.2, 0, 0.5996], ["Zn", "2a", 0.3991, 0, 0.2001], ["Zn", "2a", 0.596, 0, 0.7975], ["Zn", "2a", 0.6638, 0, 0.1672], ["Zn", "2a", 0.7949, 0, 0.3957], ["Zn", "2a", 0.8639, 0, 0.766], ["Mn", "2a", 0.2653, 0, 0.9664], ["Mn", "2a", 0.4647, 0, 0.5628], ["O", "2a", 0.0153, 0, 0.8423], ["O", "2a", 0.1477, 0, 0.0792], ["O", "2a", 0.2153, 0, 0.4419], ["O", "2a", 0.3487, 0, 0.6773], ["O", "2a", 0.4217, 0, 0.0446], ["O", "2a", 0.5502, 0, 0.2752], ["O", "2a", 0.6203, 0, 0.6425], ["O", "2a", 0.7472, 0, 0.8698], ["O", "2a", 0.8162, 0, 0.2401], ["O", "2a", 0.9469, 0, 0.4662]], "relaxed_in": "r²SCAN+U (U = 1.7 eV on Mn)", "starting_structure": "a calculated one from the Materials Project"}, "ground_state": {"method": "r²SCAN+U", "program": "dft", "energy_above_hull_meV_per_atom": 9, "magnetic_order": "antiferromagnetic"}, "notes_on_the_results": {"notes": ["In the calculated order, spins are opposed in all of the Mn1–Mn1 pairs at 3.25 Å and in all of the Mn2–Mn2 pairs at 3.25 Å. An element's sites are numbered as they come in the structure. The real crystal's pattern can be another.", "It isn't an altermagnet, since a translation takes one spin's atoms to the other's, which makes the two spins' bands the same at every k-point. None of the orders that were searched is one.", "The remaining notes are on the crystal's structure and ground state.", "The crystal's relaxation began in space group P1 with 20 atoms in the primitive cell, and ended within 0.03 Å of the higher symmetry of space group Cm."]}}